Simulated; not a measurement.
{"formula": "C12H15FN2O4", "space_group": "C2", "property": "effective masses", "method": {"name": "r²SCAN+rVV10 without spin–orbit coupling or phonons, as the bare bands' conductivity masses, averaged over each edge's carriers at 300 K", "program": "The DFT code and BoltzTraP2 26.3.1"}, "notes": ["A carrier's mass is the harmonic mean over directions.", "The distance to the next band is the least at one k-point, among the states within 0.1 eV of the edge.", "A density-of-states mass gives the effective density of states at 300 K, and can lie under the conductivity mass where a band isn't parabolic.", "Values are capped at 50 mₑ. A heavier mass is only rough, and the interpolation's noise can make it far too light.", "Coordinates of k are in the reciprocal axes of the conventional cell.", "The remaining notes are on the crystal's structure and ground state.", "In a crystal of molecules, the gap in r²SCAN+rVV10 was typically 35 to 45% narrower than by G₀W₀ in our tests."], "structure": {"cell": {"a": 19.921, "b": 8.346, "c": 6.781, "beta": 97.27}, "sites": [["C", "4c", 0.0029, 0, 0.2697], ["C", "4c", 0.0376, 0.7109, 0.2421], ["C", "4c", 0.0542, 0.8843, 0.2365], ["C", "4c", 0.0882, 0.2124, 0.2664], ["C", "4c", 0.1166, 0.9392, 0.2128], ["C", "4c", 0.1219, 0.4059, 0.7765], ["C", "4c", 0.1526, 0.5726, 0.8197], ["C", "4c", 0.1766, 0.6507, 0.6359], ["C", "4c", 0.2074, 0.5631, 0.9922], ["C", "4c", 0.2038, 0.1491, 0.2087], ["C", "4c", 0.2276, 0.092, 0.0199], ["C", "4c", 0.2477, 0.5959, 0.6128], ["H", "4c", 0.0108, 0.6846, 0.8453], ["H", "4c", 0.0102, 0.246, 0.6938], ["H", "4c", 0.0326, 0.673, 0.3938], ["H", "4c", 0.0707, 0.4113, 0.5095], ["H", "4c", 0.0764, 0.6368, 0.1883], ["H", "4c", 0.1104, 0.3536, 0.9162], ["H", "4c", 0.1115, 0.6486, 0.8609], ["H", "4c", 0.1337, 0.8592, 0.6674], ["H", "4c", 0.1435, 0.6139, 0.5019], ["H", "4c", 0.1574, 0.859, 0.1859], ["H", "4c", 0.1581, 0.3274, 0.7153], ["H", "4c", 0.1924, 0.5277, 0.1344], ["H", "4c", 0.19, 0.0798, 0.8902], ["H", "4c", 0.2024, 0.2797, 0.2105], ["H", "4c", 0.2495, 0.4661, 0.5908], ["O", "4c", 0.0562, 0.9691, 0.7077], ["O", "4c", 0.0598, 0.4122, 0.6465], ["O", "4c", 0.1033, 0.3553, 0.2918], ["O", "4c", 0.1787, 0.82, 0.6515], ["N", "4c", 0.0241, 0.1584, 0.2762], ["N", "4c", 0.134, 0.0981, 0.2246], ["F", "4c", 0.2324, 0.1661, 0.5585]], "relaxed_in": "r²SCAN+rVV10", "starting_structure": "a measured one from the Crystallography Open Database"}, "values": {"electron_mass_mₑ": 12, "electron_masses_by_direction_mₑ": {"along c": 4.4, "along b": 43, "normal to the bc plane": "over 50"}, "electron_density_of_states_mass_mₑ": 9.4, "effective_density_of_conduction_states_at_300_K_per_cm3": 7.2e+20, "conduction_bottom_at": "zone-boundary point k = (1, 0, −0.5)", "distance_to_the_next_conduction_band_eV": 0.32, "hole_mass_mₑ": 27, "hole_masses_by_direction_mₑ": {"along a": 16, "normal to the ab plane": 31, "along b": "over 50"}, "hole_density_of_states_mass_mₑ": 12, "effective_density_of_valence_states_at_300_K_per_cm3": 1e+21, "valence_top_at": "zone-boundary point k = (0, 0, 0.5)", "distance_to_the_next_valence_band_eV": 0.0}, "ground_state": {"method": "r²SCAN+rVV10", "program": "dft", "energy_above_hull_meV_per_atom": 212, "magnetic_order": "none"}, "notes_on_the_results": {"notes": ["The conduction band comes within 0.02 eV of its bottom at the zone-boundary point k = (0, 0, 0.5) too.", "Electrons, whose edge lies at the zone-boundary point k = (1, 0, −0.5): 4.39 mₑ along c, 43.2 along b and 350 normal to the bc plane, with a harmonic mean of 11.8. Their band comes within 0.02 eV of that edge at the zone-boundary point k = (0, 0, 0.5), where the gap counts as direct. Their density-of-states mass, with all bands and valleys, is 9.36 mₑ. At the edge's own wavevector, the next band lies 0.51 eV higher. Among the states within 0.1 eV of the edge, that vertical distance falls to about 0.32 eV.", "Holes, whose edge lies at the zone-boundary point k = (0, 0, 0.5): 16.4 mₑ along a, 31.4 normal to the ab plane and 53 along b, with a harmonic mean of 26.9. Their density-of-states mass, with all bands and valleys, is 12.0 mₑ. At the edge's own wavevector, the next band lies 0.16 eV lower. Among the states within 0.1 eV of the edge, that vertical distance falls to zero."], "on_the_method": {"known_error": "We have no test on crystals of molecules or on bands as narrow as its electrons' and holes', whose masses depend strongly on the functional, and whose real carriers often hop as small polarons."}}, "run_times": {"this_property": ["r²SCAN+rVV10 single point with band energies, 6 runs (68 atoms, 24 k-points): from 14 s (bands at 32 k-points) to 2.7 min (bands at 320 k-points) on 16 vCPUs, summing to 7.6 min.", "BoltzTraP2, band interpolation and Boltzmann transport (68 atoms, 6 bands, 176 irreducible k-points): 3 s on 4 vCPUs (Intel Xeon).", "Together these used 2.0 vCPU-hours."]}}